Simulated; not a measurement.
{"property": "core-level binding energies and their shifts (XPS)", "surface": "amorphous Si₃N₄ with 4.3 NH₂ and 4.3 NH per nm²", "species": "AlEt3 (triethylaluminium), adsorbed whole. Its Al is bonded to 1 N of the surface.", "structure_from": "r²SCAN+rVV10 in our DFT code relaxed it, after a search with a learned potential. It's the lowest structure found in which the adsorbate stays whole, and its reactions, which may lead lower, weren't searched for. In that functional it lies at -1.79 eV from the clean slab and the free adsorbate.", "series": ["Core levels after adsorption of compounds of Al on amorphous Si₃N₄ with 4.3 NH₂ and 4.3 NH per nm², changing the ligands"], "slab": "The slab was cut from a glass that learned NEP potentials quenched from the melt, and that r²SCAN+rVV10 relaxed to zero stress. Its lower part is held, and the cut bonds there are capped with H. The learned PET-MAD-S 1.6 annealed both the glass and the slab's top, and r²SCAN+rVV10 then chose among several forms. Here its cell has 31 Si, 46 N, 43 H, Al and 6 C in all, on 1.16 nm², which makes 0.86 of the added species per nm². This is one patch of 1.2 nm² of one glass, whose sites differ from each other and from other patches'. Its top has tetrahedra that share an edge, which may be unusually reactive. The clean face is metastable, as a rearranged form of a slab of 105 atoms lies about 2.9 eV lower in r²SCAN+rVV10.", "definition": "A binding energy is the energy that takes one electron out of that atom's core shell, with the other electrons relaxed and the nuclei held, as in the main line of an X-ray photoelectron spectrum (XPS). It counts from the clean face's vacuum level, with the substrate's own lines held where they are on the clean face, as spectra are aligned in practice. A measured spectrum counts from the sample's Fermi level, and so lies several eV lower, so it's the distances between the lines here, the substrate's included, that compare with one. A shift is this line less the other, so that a positive one is a higher binding energy. Its initial-state part is the change in the depth of the shell's Kohn–Sham level without a hole, and its final-state part is the rest, which is negative where the hole is better screened. Satellites, multiplets and vibrations are left out.", "method": "Plane-wave PAW DFT in VASP 6.6.1, in r²SCAN, HSE06 and PBEsol, all on that one structure, with a cutoff of 450 eV, real-space projectors, Gaussian smearing of 0.05 eV, the Γ point, and the Coulomb kernel cut off across the vacuum. The PAW files are Si_GW, N_GW, H, Al_GW and C. Each energy is the difference of two self-consistent total energies, with and without the hole (ΔSCF). The hole is spherical and has no spin, and the rest of the core is frozen. The runs have no spin. The electron leaves the slab. Our own classical correction turns the thin slab, with a hole in every cell, into a thick solid with one hole. It treats the hole as a charge in a layered dielectric (after Komsa and Pasquarello, Phys. Rev. Lett. 110, 095505, 2013), whose permittivity is the slab's own answer to a field in r²SCAN. With a hole the bands' fillings are held, with few or no empty bands, so VASP's warnings of too few bands and of their order are expected. The energy is minimised until a step gains under 3 meV, or for at most 16 steps (twice, if those still gain over 30), in PBEsol from the ground state's orbitals, and then in each other functional from the last one's. That aims at the state which grows out of the ground state, though where the hole pulls an empty level down, electrons can drift into it. Charges are Bader's, from critic2, and count the hole's own. They're only a rough guide to a shift, since a hole makes its atom's basin swell, and the border between two atoms of one element moves easily. So a species' gain of Bader electrons overstates what the hole draws from the slab, most of all where its atom is bonded to the surface. A bond here is a distance within about 0.4 Å of the sum of two covalent radii.", "scale": "The calculation gives only differences, so each functional is made to match one measured line of each element, which no shift depends on: Al 2p3/2 at 72.7 eV from the Fermi level in aluminium (as given by Preobrajenski et al., 2021), with HSE06 made to match r²SCAN on AlCl3 gas instead; C 1s at 290.84 eV in CH4 gas (as given by Wang and Chong, 2025); N 1s at 405.52 eV in NH3 gas (as given by Jana and Herbert, 2023); Si 2p3/2 at 107.1 eV in SiH4 gas (our estimate from the 107.3 eV that Ozaki et al., 2016 give for Si 2p, which we take for the doublet's centre). ", "known_errors": "Our lab check was on OH, water and small molecules on oxides, half of them on TiO₂. r²SCAN missed 14 measured shifts between two lines of one element in one sample by 0.30 eV on average, or 11% of their mean size (HSE06 by 0.31 eV and PBEsol by 0.29 eV), and by 1.1 at most, and had the right sign in 14 of the 14 of 0.2 eV or more. It missed 4 distances between lines of unlike elements by 0.34 eV on average, or 0.16% (HSE06 by 0.26 eV and PBEsol by 0.53 eV), and by 0.5 at most. That met our own marks. It had no case like this one, with such a species on this sort of substrate, so these values' errors may be larger. The scale of Al is set in a metallic crystal, and carries over to other materials less well. On such scales r²SCAN's binding energies of gases were off from measurements by -0.1 to +0.1 eV for Sn, -1.2 to -0.3 eV for Ti, -1.1 to -0.3 eV for Cr, +0.3 to +0.4 eV for Fe and +0.2 to +0.9 eV for Co (at most 0.3%), and no other element was tested. A distance between such a line and another element's has that error too, and shifts between like compounds should be surer. On the molecules by which we chose the PAW files, r²SCAN's shifts differed on average from those of all-electron PySCF, whose whole core relaxes, by 0.15 eV for Al (6%; 6 molecules; 0.09 eV in the final-state part alone), 0.05 eV for C (1%; 10 molecules; 0.03 eV in the final-state part alone), 0.04 eV for N (1%; 8 molecules; 0.02 eV in the final-state part alone) and 0.18 eV for Si (7%; 6 molecules; 0.11 eV in the final-state part alone). In tests on a few insulators and semiconductors, a line moved by 0.03 eV on average and 0.16 at most with the holes twice as far apart, at the same coverage (21 holes, in PBEsol); by 0.03 eV on average and 0.10 at most with a thicker slab (9 holes, in PBEsol); by 0.01 eV on average and 0.08 at most with a finer k-mesh (15 holes, in PBEsol); by 0.03 eV on average and 0.13 at most with a cutoff of 600 eV and exact projectors (9 holes, in r²SCAN). Between our thin slabs of one compound, the distance of the substrate's own lines from each other varies by up to about 0.4 eV (0.7 in SrTiO₃). No shift of a surface species from a free molecule was checked against measurements, and such a one also has the error of the face's vacuum level. The lines are for this coverage, and include the field of the species in the other cells. In three PBEsol tests outside metals, a quarter of the coverage moved a line by 0.14 to 0.37 eV, or 14 to 27% of the species' change to the vacuum level. A line also depends on its structure: bonds 0.02 Å shorter moved one molecule's Hf 4f by 0.22 eV.", "substrate": {"about": "Its own lines are of a hole on one atom near the clean slab's middle, which is only 5 Å under its outermost atoms, moved by their initial-state shifts to the mean of that element's atoms there.", "binding_energy_eV": {"Si 2p3/2": {"r²SCAN": 105.23, "HSE06": 105.27, "PBEsol": 105.11}, "N 1s": {"r²SCAN": 401.02, "HSE06": 401.07, "PBEsol": 401.17}}, "standard_deviation_of_those_atoms'_levels_in_r²SCAN_eV": {"Si": 0.29, "N": 0.36}, "electronic_permittivity_in_the_slab's_middle_in_r²SCAN": 4.1, "change_of_the_vacuum_level_from_the_clean_face's_in_r²SCAN_eV": 1.1}, "lines": [{"line": "Al 2p3/2", "atom": "Al1", "which_is": "Al in AlEt3, bonded to 3 C, and to N of the surface", "atoms_like_it_with_itself": 1, "bond_lengths_ang": {"C": [1.99, 2.0, 2.01], "surface N": [2.01]}, "height_over_the_clean_face's_outermost_heavy_atom_ang": 0.9, "binding_energy_eV": {"r²SCAN": 75.72, "HSE06": 75.65, "PBEsol": 75.65}, "shifts": [{"from": "free AlEt3's Al bonded to 3 C", "eV": {"r²SCAN": -3.19, "HSE06": -3.23, "PBEsol": -3.22}, "initial-state_part_in_r²SCAN_eV": -1.96, "final-state_part_in_r²SCAN_eV": -1.23}], "in_r²SCAN": {"bader_charge_without_and_with_the_hole_e": [2.29, 2.34], "species'_gain_of_bader_electrons_with_the_hole": 0.18, "correction_for_the_hole's_images_already_included_eV": 2.76}}, {"line": "C 1s", "atom": "C2", "which_is": "C in AlEt3, bonded to 2 H, C and Al", "atoms_like_it_with_itself": 3, "bond_lengths_ang": {"H": [1.1, 1.1], "C": [1.53], "Al": [2.01]}, "height_over_the_clean_face's_outermost_heavy_atom_ang": 1.4, "binding_energy_eV": {"r²SCAN": 286.88, "HSE06": 286.91, "PBEsol": 287.0}, "shifts": [{"from": "free AlEt3's C bonded to 2 H, C and Al", "eV": {"r²SCAN": -2.48, "HSE06": -2.49, "PBEsol": -2.48}, "initial-state_part_in_r²SCAN_eV": -1.51, "final-state_part_in_r²SCAN_eV": -0.97}], "in_r²SCAN": {"bader_charge_without_and_with_the_hole_e": [-0.61, -1.27], "species'_gain_of_bader_electrons_with_the_hole": 0.08, "range_of_the_like_atoms'_initial-state_shifts_from_this_one_eV": [-0.11, 0.27], "correction_for_the_hole's_images_already_included_eV": 2.82}}, {"line": "C 1s", "atom": "C3", "which_is": "C in AlEt3, bonded to 3 H and C", "atoms_like_it_with_itself": 3, "bond_lengths_ang": {"H": [1.09, 1.1, 1.1], "C": [1.54]}, "height_over_the_clean_face's_outermost_heavy_atom_ang": 1.5, "binding_energy_eV": {"r²SCAN": 288.14, "HSE06": 288.15, "PBEsol": 288.14}, "shifts": [{"from": "free AlEt3's C bonded to 3 H and C", "eV": {"r²SCAN": -2.21, "HSE06": -2.2, "PBEsol": -2.23}, "initial-state_part_in_r²SCAN_eV": -1.13, "final-state_part_in_r²SCAN_eV": -1.08}], "in_r²SCAN": {"bader_charge_without_and_with_the_hole_e": [0.0, -1.08], "species'_gain_of_bader_electrons_with_the_hole": 0.07, "range_of_the_like_atoms'_initial-state_shifts_from_this_one_eV": [-0.07, 0.21], "correction_for_the_hole's_images_already_included_eV": 2.82}}, {"line": "N 1s", "atom": "N4", "which_is": "surface N bonded to H and 2 Si, and to Al of the species", "atoms_like_it_with_itself": 1, "bond_lengths_ang": {"H": [1.03], "Si": [1.81, 1.82], "species Al": [2.01]}, "height_over_the_clean_face's_outermost_heavy_atom_ang": -1.0, "binding_energy_eV": {"r²SCAN": 401.99, "HSE06": 402.05, "PBEsol": 402.03}, "shifts": [{"from": "the substrate's own line", "eV": {"r²SCAN": 0.97, "HSE06": 0.97, "PBEsol": 0.87}, "initial-state_part_in_r²SCAN_eV": 0.79, "final-state_part_in_r²SCAN_eV": 0.18}], "in_r²SCAN": {"bader_charge_without_and_with_the_hole_e": [-2.04, -1.65], "correction_for_the_hole's_images_already_included_eV": 2.48}}], "agreement_of_the_functionals": {"shifts_whose_sign_they_agree_on": 4, "shifts_whose_sign_they_disagree_on": 0, "their_mean_span": "0.04 eV, or 2% of the shifts' mean size"}, "clean_face's_top_atoms'_binding_energies_in_r²SCAN_eV": ["N bonded to 2 H and Si, 1.0 Å deep: 402.50", "N bonded to H and 2 Si, 2.2 Å deep: 401.38", "N bonded to 3 Si, 3.2 Å deep: 400.43", "N bonded to 3 Si, 3.0 Å deep: 401.13"], "structure": {"about": "In Å, with z along the outward normal. The atoms with lines are numbered, and the rest of the species and the slab's nearest atoms follow.", "cell_ang": [[10.728, 0.0, 0.0], [0.593, 10.854, 0.0], [0.0, 0.0, 23.0]], "atoms": ["Al1 0.00 0.00 0.00", "C2 -0.91 -1.71 0.53", "C3 2.89 -0.51 0.56", "N4 0.61 -0.47 -1.86", "C -0.09 -2.71 1.35", "H -0.64 -3.63 1.60", "H 0.82 -3.02 0.82", "H 0.25 -2.27 2.30", "H -1.82 -1.45 1.10", "H -1.28 -2.21 -0.38", "C -1.43 2.33 1.17", "C -1.34 1.49 -0.11", "H -0.48 2.80 1.43", "H -2.18 3.14 1.12", "H -1.70 1.71 2.03", "H -2.32 1.01 -0.28", "H -1.18 2.13 -0.98", "C 1.72 0.42 0.92", "H 2.66 -1.56 0.78", "H 3.13 -0.45 -0.51", "H 3.81 -0.26 1.09", "H 2.01 1.45 0.72", "H 1.56 0.38 2.01", "H 0.86 -1.44 -1.67", "Si 1.85 0.32 -2.91", "Si -0.41 -0.48 -3.36", "H -3.04 1.74 -1.96", "H 0.43 3.21 -0.43", "H -2.48 -6.63 -1.30", "H 0.77 -4.35 -1.03", "H -3.40 -1.18 -0.88", "N 0.63 0.69 -4.06", "H 1.91 3.89 -0.31", "N -3.11 2.20 -2.86", "N 0.06 -1.95 -4.07", "H 2.09 -3.54 -1.57", "H -2.40 -3.65 -2.46", "N 2.72 -1.05 -3.61", "N 1.18 -3.88 -1.83", "N 1.11 3.78 -0.92", "N 0.02 3.20 -3.45", "N 2.60 1.80 -2.41", "H -5.25 0.11 -2.29", "N -2.06 -5.85 -1.80", "N -2.07 -0.16 -3.35", "N -3.99 -1.37 -1.68", "N -2.32 -3.00 -3.23"]}, "run_times": ["the ground state of a slab in VASP, in PBEsol and then r²SCAN and then HSE06, with its answer to a field (127 atoms): 842 s on 16 vCPUs (AMD EPYC).", "a core hole of a slab in VASP, in PBEsol and then r²SCAN and then HSE06, 4 runs (127 atoms): 410 to 503 s each on 16 vCPUs (AMD EPYC, Intel Xeon)."]}